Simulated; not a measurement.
{"formula": "Hg3Se2Br2", "space_group": "C2/m", "property": "the band gap as a Kohn–Sham gap plus an explicit derivative discontinuity", "method": {"name": "the GLLB-SC potential, starting from the crystal as relaxed in r²SCAN+rVV10", "program": "GPAW 26.7.0", "run_in": "GLLB-SC", "in_general": "Kuisma and colleagues' potential (2010) models exact exchange, and jumps when an electron is added. It runs self-consistently on the ground state's structure, in any antiferromagnetic order, without spin–orbit coupling. Against measured gaps (Tran and Blaha's list, 2017), at measured cells, ours err by 0.35 eV without bias for 29 common s–p semiconductors. They average 0.8 eV too high for 19 wide-gap insulators, and 0.9 too low for four copper(I) compounds. GPAW gives the levels and the discontinuity, and our own scripts find the band edges. Any check in JDFTx uses pseudopotentials from an atomic solver of our own, since it can't read GPAW's files."}, "structure": {"cell": {"a": 17.515, "b": 9.339, "c": 9.889, "beta": 90.53}, "sites": [["Hg", "4e", 0.25, 0.25, 0], ["Hg", "4g", 0, 0.2382, 0], ["Hg", "4i", 0.2262, 0, 0.2842], ["Hg", "4i", 0.4723, 0, 0.7263], ["Hg", "8j", 0.1231, 0.224, 0.7044], ["Se", "8j", 0.0202, 0.232, 0.2535], ["Se", "8j", 0.2334, 0.268, 0.2538], ["Br", "4i", 0.1173, 0, 0.5057], ["Br", "4i", 0.1272, 0, 0.9764], ["Br", "4i", 0.3762, 0, 0.4718], ["Br", "4i", 0.3768, 0, 0.0259]], "relaxed_in": "r²SCAN+rVV10", "starting_structure": "a measured one from the Crystallography Open Database"}, "values": {"band_gap_in_GLLB-SC_in_eV": 2.59, "excess_of_the_least_direct_gap_over_the_band_gap_in_GLLB-SC_in_eV": 0.1}, "notes_on_the_results": {"notes": ["Band gap in GLLB-SC, by GPAW, on the structure that r²SCAN+rVV10 gave: 2.59 eV, indirect, from the zone-boundary point k = (1, 0, 0) to Γ. The least direct gap is 2.69 eV, at Γ. Here k is in the reciprocal axes of the conventional cell.", "The Kohn–Sham levels lie 1.82 eV apart, and the derivative discontinuity raises the empty ones by 0.77 eV.", "Band gap in r²SCAN+rVV10 itself, by our DFT code in the ground state: 1.75 eV, indirect, from the zone-boundary point k = (1, 0, 0) to Γ."]}, "run_times": {"this_calculation": ["GPAW, GLLB-SC ground state and band-edge search (28 atoms, 18 k-points): 41 min on 16 vCPUs (AMD EPYC)."]}}